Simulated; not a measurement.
{"formula": "MnN2S2", "space_group": "P-1", "property": "magnetic ground state among collinear orders", "method": {"name": "r²SCAN+rVV10", "program": "dft", "known_error": "On insulators without a U in our tests, it told rightly whether a magnet has a net moment or is an antiferromagnet in 124 of 135, missed measured ordered moments by 0.4 μB on average, and gave an order to 9 of 22 that really have none. Its competing phases and elements may have used one too. Put on one zero, their energies agreed within 0.13 meV per atom in nine of ten, but about one magnetic run in fifty ended in another state."}, "notes": ["The moments are spins alone, and a site's is that within a sphere whose radius is about 0.4 of its atom's shortest bond.", "A label such as S1 counts that element's sites, in the structure's order.", "The crystal's structure is within 0.1 Å of space group C2/m.", "Without a U, the gap in r²SCAN+rVV10 of a compound with moments on an open d shell can be several times too narrow."], "caution": "Some of these results are doubtful; see the notes after them.", "structure": {"cell": {"a": 3.358, "b": 5.767, "c": 9.61, "alpha": 88.12, "beta": 85.89, "gamma": 89.88}, "sites": [["Mn", "2i", 0.25, 0.246, 0.0006], ["N", "2i", 0.1961, 0.2359, 0.4501], ["N", "2i", 0.3038, 0.2654, 0.5528], ["S", "2i", 0.2226, 0.5771, 0.135], ["S", "2i", 0.2782, 0.9231, 0.8601]], "relaxed_in": "r²SCAN+rVV10", "starting_structure": "a calculated one from the Alexandria database"}, "values": {"magnetic_order": "antiferromagnetic", "kind_of_order_is_decided_in_this_method": true, "net_moment_μB_per_formula_unit": 0.0, "site_moments_μB": {"Mn": [2.94, -2.94], "S1": [0.13, -0.13]}, "list_of_orders": [{"order": "parallel spins", "energy_meV_per_magnetic_atom": 0}, {"order": "spins opposed in none of the Mn–Mn pairs at 3.36 Å, none at 5.83 Å and all at 9.61 Å", "energy_meV_per_magnetic_atom": 0.0}, {"order": "the ground state's order (spins opposed in 1/3 of the Mn–Mn pairs at 3.36 Å, 2/3 at 5.83 Å and all at 9.61 Å)", "energy_meV_per_magnetic_atom": 4.1}, {"order": "spins opposed in 2/3 of the Mn–Mn pairs at 3.36 Å, 1/3 at 5.83 Å and none at 9.61 Å", "energy_meV_per_magnetic_atom": 25}]}, "ground_state": {"method": "r²SCAN+rVV10", "program": "dft", "energy_above_hull_meV_per_atom": 17}, "notes_on_the_results": {"notes": ["By their coarse meshes of k-points, the list's energies can be several meV off.", "The crystal's relaxation began in space group C2/m with 5 atoms in the primitive cell, and didn't keep that symmetry.", "Spins are opposed in all of the Mn–Mn pairs at 3.30 Å and in none at 3.36 Å. The spins form (011) layers 2.5 Å apart, two up and two down.", "This is the lowest state found from 13 collinear starts. The list's distances and energies, per Mn, are from rougher runs with fewer k-points, on the structure relaxed from parallel spins. With the two compared states relaxed and with the full k-points, this state lies 2.6 meV per Mn below parallel spins. The list leaves out further states, from +43 up.", "By our own fit to the orders' energies, the couplings compete. So a non-collinear order, which this search leaves out, is likely to be lower on the undistorted crystal, although this order's distortion can make up for that."]}}